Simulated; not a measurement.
{"formula": "Ta4Fe4Si7", "space_group": "I4/mmm", "property": "surface energy and work function", "of": {"face": "(1 0 1)", "terminations": ["half a plane of Fe, with Ta2Si2 at 0.46 Å beneath it as cut", "half a plane of Fe, with TaSi3 at 0.46 Å beneath it as cut"]}, "method": {"name": "r²SCAN on a slab", "program": "dft", "known_error": "In our r²SCAN tests on four faces of Fe and Ni, work functions were 0.25 to 1.0 eV too low, and Fe's mean surface energy matched measurement; other magnets' are untested."}, "notes": ["The slab was started in the crystal's magnetic order, and no other was tried at the face.", "The surface stress is rough: in our test on one face of a metal, it went from 0.8 to 1.9 N/m with the mesh and the thickness.", "The moments are sizes, for each element's outermost atoms, however deep those lie. Each is within a sphere whose radius is about 0.4 of its atom's shortest bond, so a change in that bond at the face changes the value by that alone.", "The cut leaves half of one plane on each side, and a face that ends in a whole plane can have very different values.", "The cut breaks 16.2 Ta–Si (2.64 to 2.78 Å), 13.9 Fe–Si (2.31 to 2.36 Å), 11.6 Ta–Ta (3.05 to 3.39 Å), 9.3 Ta–Fe (3.02 to 3.05 Å), 4.6 Fe–Fe (2.43 Å) and 1.2 Si–Si (2.44 Å) bonds per nm², for the two new faces together.", "The slab's two sides differ, so its energy and stress are their means, and any pair of numbers is in the order of the terminations.", "The slab is bare and stoichiometric. A learned potential (PET-OMat) chose its cut and starting positions, from which r²SCAN relaxed it, with its middle held. A reconstruction may have been missed, and no other thickness was tried.", "The values leave out spin–orbit coupling.", "The remaining notes are on the crystal's structure and ground state.", "r²SCAN can give a metal moments that are too large, or that the real one lacks, and can choose the wrong order."], "values": {"mean_surface_energy_J_per_m2": 2.4, "work_function_eV": [4.15, 4.41], "mean_tensile_surface_stress_averaged_over_directions_N_per_m": 2.1, "outer_atoms_move_out_from_slab_middle_A": [{"Fe": -0.13}, {"Fe": -0.05}], "moment_within_spheres_of_topmost_atoms_μB": [{"Fe": 2.68}, {"Fe": 2.67}], "their_moment_within_spheres_in_the_crystal_μB": [{"Fe": 1.58}, {"Fe": 1.58}]}, "structure": {"cell": {"a": 12.691, "c": 4.867}, "sites": [["Ta", "8h", 0.3665, 0.3665, 0], ["Ta", "8i", 0.1889, 0, 0], ["Fe", "16k", 0.1494, 0.6494, 0.25], ["Si", "4e", 0, 0, 0.2502], ["Si", "8h", 0.2074, 0.2074, 0], ["Si", "8i", 0.4067, 0, 0], ["Si", "8j", 0.2059, 0.5, 0]], "relaxed_in": "r²SCAN", "starting_structure": "a calculated one from the Materials Project", "slab": {"atoms": 90, "thickness_A": 13.6, "surface_cell": {"a": 9.3, "b": 9.3, "gamma": 86.1}}}, "ground_state": {"method": "r²SCAN", "program": "dft", "energy_above_hull_meV_per_atom": 0, "magnetic_order": "antiferromagnetic"}, "notes_on_the_results": {"notes": ["Another cut of this face gives 2.4 J/m², as the mean of its two sides.", "Another cut of this face gives 2.43 J/m²."]}, "run_times": {"this_property": ["The learned potential PET-OMat, first guess at the structure, which DFT may not use (30 atoms): 12 s on 4 vCPUs (AMD EPYC).", "The learned potential PET-OMat, screening and relaxations of candidate slabs, 4 runs: from 54 s (at most 96 atoms, 1 face) to 3.7 min (at most 145 atoms, 3 faces) on 16 vCPUs (AMD EPYC), summing to 8.1 min.", "r²SCAN relaxation in a fixed cell, 6 runs (spin-polarised, cell with vacuum): from 2.0 min (60 atoms, 24 k-points, 6 steps) to 13 min (90 atoms, 16 k-points, 14 steps) on 16 vCPUs (AMD EPYC), summing to 48 min.", "r²SCAN single point, 9 runs (spin-polarised): from 2.5 min (60 atoms, 60 k-points, cell with vacuum) to 11 min (90 atoms, 36 k-points, cell with vacuum) on 16 vCPUs (AMD EPYC), summing to 56 min.", "Together these used 30 vCPU-hours.", "These runs were for 6 cuts of its faces together."]}}